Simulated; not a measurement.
{"formula": "Cr3Se2S2", "space_group": "C2/m", "property": "relaxed structure and formation energy", "method": {"name": "r²SCAN", "program": "dft", "known_error": "On magnetic metals in our tests, it missed measured formation enthalpies by 0.08 eV per atom and volumes by 2% on average. Its competing phases and elements may have used any of our builds. Put on one zero, their energies agreed within 0.13 meV per atom in nine of ten, but about one magnetic run in fifty ended in another state."}, "notes": ["A learned potential took the relaxation's first steps, and DFT finished it. No distortion of lower symmetry was looked for, except any that an order of spins or orbitals brings, so the crystal may be unstable against one.", "The hull is built from a list of measured and predicted phases of these elements, in the same method. Most of those were relaxed by a learned potential and then loosely by DFT, which in a few left the potential's cell as it was.", "In our tests the cohesive energies of 22 transition metals missed by 0.4 eV per atom on average, and a compound carries its elements' errors in proportion.", "The states at the Fermi level are averaged over about 0.1 eV.", "A label such as Cr1 counts that element's sites, in the structure's order.", "Our list of phases has no other structure of this formula, so none was compared.", "Without a U, r²SCAN can turn an insulating sulfide or selenide with moments into a metal, as r²SCAN did GaV₄S₈ in our tests, though most such metals had no gap in HSE06 either.", "r²SCAN can give a metal moments that are too large, or that the real one lacks, and can choose the wrong order.", "r²SCAN's large moments on Cr made several metals' volumes over 5% too large in our tests."], "structure": {"cell": {"a": 13.129, "b": 3.61, "c": 6.24, "beta": 116.73}, "sites": [["Cr", "2a", 0, 0, 0], ["Cr", "4i", 0.2637, 0, 0.2377], ["Se", "4i", 0.367, 0, 0.7029], ["S", "4i", 0.1312, 0, 0.8183]], "relaxed_in": "r²SCAN", "before_relaxation": {"source": "a calculated one from the Alexandria database", "space_group": "C2/m", "cell": {"a": 13.085, "b": 3.604, "c": 6.261, "beta": 117.29}, "sites": [["Cr", "2a", 0, 0, 0], ["Cr", "4i", 0.2644, 0, 0.2349], ["Se", "4i", 0.3676, 0, 0.7028], ["S", "4i", 0.1295, 0, 0.8158]]}}, "values": {"formation_energy_eV_per_atom": -0.922, "energy_above_hull_meV_per_atom": 0, "cohesive_energy_eV_per_atom": 3.98, "band_gap_eV": 0.0, "states_at_fermi_level_per_eV_per_atom": 0.28, "unenhanced_sommerfeld_coefficient_mJ_per_K2_per_mol_of_atoms": 0.65, "density_g_per_cm3": 4.75, "volume_Å3_per_atom": 18.87, "magnetic_order": "ferromagnetic", "kind_of_order_is_decided_in_this_method": true, "net_moment_μB_per_formula_unit": 10.0, "dimensions_of_bonding": 3, "is_polar": false, "nearest_neighbours_Å": {"Cr–S": 2.39, "Cr–Se": 2.59}, "neighbours": {"Cr1": "2 S at 2.45 Å and 4 Se at 2.61 Å [CrS₂Se₄ octahedron, angles 87 to 93°]", "Cr2": "3 S (2 at 2.39 and 1 at 2.40 Å) and 3 Se (1 at 2.59 and 2 at 2.63 Å) [CrS₃Se₃ octahedron, angles 84 to 98°]", "Se": "5 Cr (1 at 2.59, 2 at 2.61 and 2 at 2.63 Å)", "S": "4 Cr (2 at 2.39, 1 at 2.40 and 1 at 2.45 Å)"}, "shortest_distances_of_other_pairs_Å": {"Cr–Cr": 3.09}, "lowest_mixture_of_other_formulas": [{"formula": "Cr3S4", "space_group": "C2/m", "share_of_atoms": 0.5, "formation_energy_eV_per_atom": -1.019, "structure_is_from": "the Materials Project"}, {"formula": "Cr3Se4", "space_group": "C2/m", "share_of_atoms": 0.5, "formation_energy_eV_per_atom": -0.826, "structure_is_from": "the Materials Project"}], "energy_above_that_mixture_meV_per_atom": 0}, "notes_on_the_results": {"notes": ["Through its 4 Se and 2 S, Cr1 shares faces with 2 Cr, edges with 2 Cr, and corners with 12 Cr (Cr–S/Se–Cr 130°). Through its 3 Se and 3 S, Cr2 shares a face with 1 Cr, edges with 6 Cr, and corners with 6 Cr (Cr–S/Se–Cr 130°).", "The formation energy is relative to antiferromagnetic bcc Cr, trigonal Se and orthorhombic S₈.", "The relaxed crystal is itself among the listed phases, one from Alexandria.", "It has no gap, as the valence and conduction bands overlap, by at least 0.48 eV."]}, "run_times": {"relaxation_and_ground_state": ["The learned potential PET-OMat, first guess at the structure, which DFT may not use (7 atoms): 9 s on 4 vCPUs (AMD EPYC).", "r²SCAN single point (7 atoms, 80 k-points, spin-polarised): 12 s on 4 vCPUs (AMD EPYC).", "r²SCAN single point, 22 runs (spin-polarised): from 7 s (7 atoms, 384 k-points, light settings) to 38 s (28 atoms, 180 k-points) on 16 vCPUs (AMD EPYC), summing to 5.8 min.", "r²SCAN relaxation, 6 runs (spin-polarised): from 18 s (7 atoms, 288 k-points, 6 steps) to 69 s (14 atoms, 180 k-points, 7 steps) on 16 vCPUs (AMD EPYC), summing to 3.8 min.", "r²SCAN single point (14 atoms, 48 k-points, spin-polarised): 11 s on 16 vCPUs (AMD EPYC).", "r²SCAN relaxation (14 atoms, 180 k-points, spin-polarised, 6 steps): 57 s on 16 vCPUs (AMD EPYC).", "r²SCAN single point with band energies, 4 runs (7 atoms, 768 k-points, spin-polarised): from 15 s (bands at 17 k-points) to 34 s (bands at 464 k-points) on 16 vCPUs (AMD EPYC), summing to 89 s.", "Together these used 3.3 vCPU-hours."]}}